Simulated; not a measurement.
{"formula": "CoOs(NH3)6(SCN)6", "space_group": "P-1", "property": "magnetic ordering temperature, exchange couplings and magnons", "method": {"name": "r²SCAN+rVV10 fit to collinear orders' energies, with a classical Monte Carlo", "program": "The DFT code and UppASD 6.0.2", "known_error": "On insulators in our tests, it came within a quarter of the measured ordering temperature for 8 of 17, and was mostly too high."}, "notes": ["These values belong to the calculated collinear order, which may well not be the real one, and another order would have others.", "The couplings are from the energies of collinear orders, with the relaxed crystal held. 12 runs were made, in cells of up to 88 atoms. The k-meshes have 24 to 27 points.", "The Curie–Weiss temperature is much rougher than an ordering temperature, and can have the wrong sign where couplings compete.", "A coupling's neighbours are the number of such pairs that an atom of its first site has, on average.", "With the same couplings, quantum spins S would have mean-field and Curie–Weiss temperatures (S + 1)/S times as large as these classical ones.", "The values leave out spin–orbit coupling.", "The remaining notes are on the crystal's structure and ground state.", "Without a U, the gap in r²SCAN+rVV10 of a compound with moments on an open d shell can be several times too narrow.", "The magnetic orders were compared without spin–orbit coupling, which is strong on Os, and can change which is lowest.", "r²SCAN+rVV10 can choose the wrong magnetic order, or give one to a crystal that really has none."], "caution": "The crystal's structure or ground state is in some doubt; see the notes after the results.", "values": {"curie_temperature_K": 0.87, "mean_field_temperature_K": 1.3, "curie_weiss_temperature_K": 1.3, "model_keeps_the_order": true, "magnon_bandwidth_meV": 1.3, "spin_wave_stiffness_meV_Å2": 6.2, "exchange_stiffness_pJ_per_m": 0.0, "mean_spins_with_what_they_induce_μB": {"Os": 1.0}, "chief_couplings": [{"pair": "Os–Os", "distance_Å": 7.99, "neighbours": 2, "J_meV": 0.03}, {"pair": "Os–Os", "distance_Å": 8.06, "neighbours": 2, "J_meV": 0.05}, {"pair": "Os–Os", "distance_Å": 8.1, "neighbours": 2, "J_meV": 0.09}]}, "structure": {"cell": {"a": 7.988, "b": 8.06, "c": 8.099, "alpha": 100.25, "beta": 96.59, "gamma": 98.47}, "sites": [["Co", "1a", 0, 0, 0], ["Os", "1h", 0.5, 0.5, 0.5], ["C", "2i", 0.1627, 0.6843, 0.4017], ["C", "2i", 0.3164, 0.5824, 0.8439], ["C", "2i", 0.4126, 0.1591, 0.6799], ["N", "2i", 0.0348, 0.911, 0.7671], ["N", "2i", 0.0869, 0.2293, 0.9661], ["N", "2i", 0.1259, 0.8154, 0.3818], ["N", "2i", 0.1809, 0.5893, 0.8831], ["N", "2i", 0.2312, 0.9658, 0.0776], ["N", "2i", 0.4097, 0.1213, 0.8126], ["H", "2i", 0.001, 0.7814, 0.7293], ["H", "2i", 0.0318, 0.0345, 0.3182], ["H", "2i", 0.0412, 0.3231, 0.0414], ["H", "2i", 0.0457, 0.24, 0.8448], ["H", "2i", 0.1604, 0.9406, 0.7527], ["H", "2i", 0.2169, 0.2601, 0.9835], ["H", "2i", 0.2415, 0.8399, 0.0437], ["H", "2i", 0.2665, 0.9973, 0.2057], ["H", "2i", 0.3219, 0.0319, 0.0232], ["S", "2i", 0.2, 0.4959, 0.4369], ["S", "2i", 0.4079, 0.2014, 0.4868], ["S", "2i", 0.487, 0.4213, 0.2031]], "relaxed_in": "r²SCAN+rVV10", "starting_structure": "a measured one from the Crystallography Open Database"}, "ground_state": {"method": "r²SCAN+rVV10", "program": "dft", "energy_above_hull_meV_per_atom": 148, "magnetic_order": "ferromagnetic", "kind_of_order_is_decided_in_this_method": false}, "notes_on_the_results": {"notes": ["They are fitted to E = −Σ J e·e over pairs of unit vectors, so a positive J favours parallel spins. There are 3 couplings, out to 8.1 Å, which take in those of longer bonds. The fit misses the energies by 0.01 meV per spin, where those energies span 0.34 meV per spin.", "All of one atom's couplings add up to: Os +0.33 meV.", "In the model this order is stable against every small turn, so no spiral, canting or other order lies lower.", "The magnons are from linear spin-wave theory without anisotropy. Their stiffness is the geometric mean of three principal values that run from 3.1 to 12 meV Å².", "The remaining notes are on the crystal's structure and ground state.", "The crystal's relaxation began in space group R-3 with 44 atoms in the primitive cell, and didn't keep that symmetry.", "The magnetic order is undecided, since the lowest states are too close to rank with confidence. The spins lie 8.0 Å or more apart and hardly couple, so they would be paramagnetic at all but the lowest temperatures."]}, "run_times": {"this_property": ["r²SCAN+rVV10 single point, 12 runs (88 atoms, spin-polarised): from 38 s (24 k-points) to 86 s (3×3×3 k-mesh) on 16 vCPUs (Intel Xeon), summing to 11 min.", "UppASD, classical Heisenberg Monte Carlo temperature scan with the model's ground state and spin waves (1 spin and 3 couplings per cell, supercells of some thousands of spins): 34 s on 16 vCPUs (AMD EPYC).", "Together these used 3.2 vCPU-hours."]}}